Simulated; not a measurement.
{"formula": "YSe2", "space_group": "P2_1/c", "property": "Seebeck coefficient against doping and temperature", "of": {"carriers": "electrons"}, "method": {"name": "Boltzmann equation at a constant relaxation time, on r²SCAN's bands with spin–orbit coupling", "program": "The DFT code and BoltzTraP2 26.3.1", "known_error": "In our tests on 18 doped crystals with gaps under 1 eV in r²SCAN, it missed 76 measured coefficients by 24 μV/K in the median, and nine in ten by under 100. Our checks add no k-points between the lines that a note describes, so a value can occasionally be off by several times what they show, above all where many bands cross near an edge, as in a supercell."}, "notes": ["Each mass is that of one parabolic band with as many electrons and the same conductivity or Seebeck coefficient. Those are of the electrons alone, and count the undoped crystal's own among them.", "The values without an axis are for grains of all orientations side by side. In so low a symmetry the axes are the conductivity's principal ones, which are found anew at each doping and temperature.", "While one sign of carrier conducts, the coefficient depends on how the relaxation time changes with energy, and not on its length. The second set of values has scattering in proportion to the density of states, which in doped crystals missed measurements by more, nearly always falling short, and sometimes had the wrong sign.", "Doping only moves the Fermi level in the static crystal's bands, which is crude at 10²¹ per cm³. Phonon drag and polarons are left out, and whether the crystal can be so doped or so heated isn't calculated."], "caution": "Some of these results are doubtful; see the notes after them.", "structure": {"cell": {"a": 8.275, "b": 4.084, "c": 8.26, "beta": 90.18}, "sites": [["Y", "4e", 0.2256, 0.221, 0.3733], ["Se", "4e", 0.1299, 0.742, 0.1255], ["Se", "4e", 0.4973, 0.6867, 0.3807]], "relaxed_in": "r²SCAN", "starting_structure": "a calculated one from the Alexandria database"}, "values": {"net_doping_per_cm3": [1e+18, 1e+19, 1e+20, 1e+21], "seebeck_coefficient_microvolt_per_K": {"300 K": [-356, -193, -57, null], "600 K": [189, -129, -107, null], "900 K": [184, 103, -142, -105]}, "seebeck_coefficient_with_scattering_by_density_of_states_microvolt_per_K": {"300 K": [-328, -152, -38, null], "600 K": [-121, -196, -64, null], "900 K": [null, null, -84, 9]}, "seebeck_coefficient_by_axis_microvolt_per_K": {"best conducting": {"300 K": [-341, -195, -56, null], "600 K": [289, -53, -115, null], "900 K": [260, 199, -164, -120]}, "second": {"300 K": [null, null, -60, null], "600 K": [145, -155, null, null], "900 K": [145, 57, null, null]}, "third": {"300 K": [null, null, null, null], "600 K": [-343, -264, -104, null], "900 K": [-286, -265, -146, -35]}}, "conductivity_over_relaxation_time_1e18_per_ohm_m_s": {"300 K": [0.072, 0.69, 7.0, null], "600 K": [0.72, 0.89, 6.7, null], "900 K": [3.0, 2.7, 6.3, 38]}, "conductivity_over_relaxation_time_by_axis_1e18_per_ohm_m_s": {"best conducting": {"300 K": [0.086, 0.82, 8.5, null], "600 K": [1.2, 1.2, 8.1, null], "900 K": [5.2, 4.4, 7.9, 62]}, "second": {"300 K": [null, 0.8, 8.3, null], "600 K": [0.74, 1.0, 8.0, null], "900 K": [3.1, 2.9, 7.3, null]}, "third": {"300 K": [null, 0.45, 4.3, null], "600 K": [0.17, 0.48, 4.1, null], "900 K": [0.59, 0.79, 3.7, 15]}}, "undoped_seebeck_coefficient_microvolt_per_K": {"300 K": 352, "600 K": 234, "900 K": 191}, "undoped_seebeck_coefficient_with_scattering_by_density_of_states_microvolt_per_K": {"300 K": -245, "600 K": -88, "900 K": null}, "undoped_seebeck_coefficient_by_axis_microvolt_per_K": {"best conducting": {"300 K": 491, "600 K": 321, "900 K": 265}, "second": {"300 K": 281, "600 K": 194, "900 K": 154}, "third": {"300 K": null, "600 K": -352, "900 K": -288}}, "undoped_conductivity_over_relaxation_time_1e18_per_ohm_m_s": {"300 K": 0.021, "600 K": 0.76, "900 K": 3.0}, "undoped_conductivity_over_relaxation_time_by_axis_1e18_per_ohm_m_s": {"best conducting": {"300 K": 0.038, "600 K": 1.4, "900 K": 5.3}, "second": {"300 K": 0.021, "600 K": 0.76, "900 K": 3.1}, "third": {"300 K": null, "600 K": 0.15, "900 K": 0.57}}, "undoped_carriers_of_each_sign_per_cm3": {"300 K": 9e+16, "600 K": 3.4e+18, "900 K": 1.4e+19}, "fermi_level_above_the_conduction_band_bottom_eV": {"300 K": [-0.05, 0.03, 0.19, null], "600 K": [-0.08, -0.02, 0.17, null], "900 K": [-0.06, -0.04, 0.14, 0.48]}, "conductivity_mass_in_electron_masses": {"300 K": [0.4, 0.41, 0.4, null], "600 K": [0.41, 0.41, 0.42, null], "900 K": [0.44, 0.44, 0.46, 0.74]}, "seebeck_mass_in_electron_masses": {"300 K": [0.41, 0.42, 0.42, null], "600 K": [0.42, 0.42, 0.42, null], "900 K": [0.46, 0.46, 0.49, 1.3]}, "highest_power_factor_over_relaxation_time_1e10_W_per_m_K2_s": {"300 K": 6.0, "600 K": 24, "900 K": 42}, "doping_at_that_power_factor_per_cm3": {"300 K": 8e+20, "600 K": 9e+20, "900 K": 1e+21}, "seebeck_coefficient_at_that_power_factor_microvolt_per_K": {"300 K": -44, "600 K": -81, "900 K": -105}, "with_a_coefficient_of_at_least_100_microvolt_per_K": {"highest_power_factor_over_relaxation_time_1e10_W_per_m_K2_s": {"300 K": 2.9, "600 K": 7.8}, "doping_at_that_power_factor_per_cm3": {"300 K": 3e+19, "600 K": 7e+19}, "seebeck_coefficient_at_that_power_factor_microvolt_per_K": {"300 K": -118, "600 K": -125}}, "gap_of_these_bands_eV": 0.27}, "ground_state": {"method": "r²SCAN", "program": "dft", "energy_above_hull_meV_per_atom": 23, "magnetic_order": "none"}, "notes_on_the_results": {"notes": ["The undoped crystal's own electrons and holes change the coefficient by 10 μV/K or more up to 10¹⁸ per cm³ at 300 K, up to 10¹⁹ at 600 K and up to 10²⁰ at 900 K, and the second set's often at heavier doping and lower temperature too. Those values, of which some even have their sign reversed, hang on the gap, and on giving electrons and holes the same relaxation time. r²SCAN usually makes a gap too narrow. HSE06 gives these bands a gap of 0.54 eV.", "The bands have a gap of 0.27 eV, against a gap of 0.29 eV without spin–orbit coupling.", "Within 0.3 eV of their bottom, the conduction bands have minima at Γ (one valley).", "The sums count the calculated bands' states within 1.2 eV of the band edges, with BoltzTraP2's limit on the Fermi function's argument (fd._FD_XMAX) set to 60. For the second set, our script finds the mean squared velocity at each energy in bins of 0.005 meV, on up to eight randomly shifted k-meshes.", "BoltzTraP2 interpolated the bands from 1,262 k-points that symmetry leaves distinct, and misses further points near the edges by about 7 meV. The crystal's lattice planes lie up to 8.3 Å apart, so each k-point near a band edge was put on a line of 12 across the zone, at right angles to those planes. As a check, the sums were repeated with lines of half as many, and with a Fourier series that is smoother from one line to the next, and on a coarser mesh of the interpolated bands, each time with other random shifts. That changes the given tables of Seebeck coefficients and conductivities by 5% or less, with a coefficient's size taken as at least 86 μV/K and at most 500. Any that it changes by over 5%, or doesn't give, is null, as is an axis's coefficient wherever its conductivity is. So is any mass or power factor that rests on one, or itself changes by over 10%, or whose best doping isn't settled.", "The undoped values hang on the gap, and the coefficient above all on the assumption that electrons and holes have the same relaxation time. At 300 and 600 K the two sets disagree even in its sign, so the bands alone don't settle it. At 300 K they hold only for a perfect crystal, since a real one's defects can outnumber so few carriers.", "A Seebeck coefficient is also null where the Fermi level would lie over 0.5 eV beyond the gap, which wasn't calculated.", "The highest power factor is sought among the dopings of 10¹⁷ to 10²¹ per cm³ that give the coefficient the carriers' own sign, and leave the Fermi level within 0.5 eV of the gap. At 300, 600 and 900 K it is still rising at one of those limits. At 300 and 600 K its coefficient is under 100 μV/K in size, so the carriers' own conduction of heat would leave a poor thermoelectric.", "The remaining notes are on the crystal's structure and ground state.", "In r²SCAN, a gap as narrow as this crystal's is often half the real one, or less."]}, "run_times": {"this_property": ["r²SCAN+SOC single point with band energies, 6 runs (12 atoms, 72 k-points): from 47 s (bands at 48 k-points) to 1.8 min (bands at 199 k-points) on 16 vCPUs (Intel Xeon), summing to 7.5 min.", "r²SCAN+SOC single point with band energies, 3 runs (12 atoms, 72 k-points): from 60 s (bands at 179 k-points) to 3.4 min (bands at 178 k-points) on 16 vCPUs (Intel Xeon), summing to 5.5 min.", "BoltzTraP2, band interpolation and Boltzmann transport, 4 runs (12 atoms, 6 bands): from 21 s to 67 s (both of those: 1,262 irreducible k-points) on 4 vCPUs (Intel Xeon), summing to 3.0 min.", "BoltzTraP2, band interpolation and search for valleys (12 atoms, 6 bands, 733 irreducible k-points): 22 s on 4 vCPUs (Intel Xeon).", "Together these used 3.7 vCPU-hours."]}}